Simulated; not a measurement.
{"property": "XPS core-level shifts at a defect", "host": "monoclinic ZrO₂", "formula": "ZrO2", "space_group": "P2_1/c", "defect": "Ga on a site of Zr next to a vacancy of O", "symbol": "Ga_Zr–v_O(+1)", "charge": 1, "series": ["Core-level shifts of Ga in monoclinic ZrO₂", "Core-level shifts of the host's atoms around a guest on a site of Zr next to a vacancy of O in monoclinic ZrO₂"], "method": "Every value is calculated by DFT, and not measured, in the plane-wave PAW program VASP 6.6.1. The cell has 144 sites, on a lattice from r²SCAN in our DFT code, with one mean-value k-point, a cutoff of 410 eV, a finer grid for the density than usual and the PAW files Ga_d_GW, O and Zr_sv. The start is the lowest state of this charge in an earlier search of many sites, shapes and spins, in r²SCAN and HSE06. Its relaxation is in the meta-GGA r²SCAN, as a closed shell. That state's bonds, charges and core levels are used to choose at most three atoms, within 5.5 Å of the defect. On that structure, r²SCAN, the screened hybrid HSE06 and the GGA PBEsol give each one's binding energy as the difference of two total energies (ΔSCF), without and with a whole core hole. Its electron leaves the cell, the valence electrons relax, and the atoms and the other core electrons are held. The hole has no spin, and there is no spin–orbit coupling. Such an energy holds a constant of the PAW file, so only its shift is given, from a reference in the same supercell. Our own code aligns each cell with the perfect one by its far atoms' core levels, and takes out the potential of a charged defect's images, as Kumagai and Oba's point charges (Phys. Rev. B 89, 195205) in the crystal's calculated static permittivity. Bader charges are from critic2, with the smooth valence density summed in the whole density's basins, so they can differ from all-electron ones. The warm-ups start from neutral atoms' density, which in a charged cell draws a harmless warning from VASP's mixer (BRMIX).", "definitions": "A positive shift is to a higher binding energy. It's that between two peaks of one sample, with one Fermi level, in the limit of few defects. A defect that moves the Fermi level also moves all the peaks together, which isn't counted. A charged defect's own potential is counted, with no screening by free carriers or by a nearby defect of the other sign. The initial-state part is from the Kohn–Sham core level in the ground state, and the screening part is the rest, which is negative where the electrons screen the hole better than at the reference. The final state is the one that an SCF with a closed shell reached, and there are no satellites, widths or intensities. Few atoms lie beside a dilute defect, so a shift doesn't show that its peak could be seen. A small v is a vacancy.", "lab_check": "This method missed its lab check, whose mark was a mean miss of 25%. On 36 shifts of a host's atom with one or two known bonds changed, r²SCAN's mean miss was 0.63 eV, or 56% of the measured shifts' mean size (59% in HSE06 and 52% in PBEsol). Of the 34 that were measured at 0.3 eV or more, it gave 33 the right sign and 1 almost no shift, but it gave the smaller shift of Si–H in silicon the wrong sign. All are lines of O, C, Si, Ge or As, so no metal's line was checked, and none was measured at a lone defect in a bulk crystal. They are of the same bond at a surface, at an interface or in a film, where its strain, screening and charge differ. Our shift was too large in 13 of the 14 where our defect was charged (mostly O–H), and too small in 15 of the 22 where it was neutral. On 6 shifts between two forms of a guest, mostly in heavily doped or implanted samples, r²SCAN's mean miss was 2.55 eV (89%), with every sign right. Most of that miss is from two shifts in SiO₂ between forms of opposite charge, which it made about 2.5 times too large.", "known_error": "In our tests in r²SCAN, a cell about twice as large moved 35 shifts at 16 charged defects by a mean 0.02 eV (1.5% of their mean size) and at most 0.08, and 12 shifts at 6 neutral ones by a mean 0.04 eV (6%) and at most 0.15, at a deep defect in silicon. A cutoff of 600 eV with harder PAW files for the light elements moved 20 shifts by a mean 0.01 eV (0.7%). Like atoms' core levels in the perfect cells differ by up to 0.04 eV, and mostly by under 0.01, so a shift of under 0.1 eV means little. Searching 61 defects again, with three times the random moves, found a lower state at 7 of their 183 stable charges (4%).", "lines": [{"line": "Ga 2p", "atom": "Ga1", "which": "the defect's own Ga", "neighbours_in_r²SCAN": "5 O at 1.92 to 2.27 Å", "Bader_charge_in_r²SCAN_e": 1.96, "against": "the line of Ga_Zr(-1) in the same crystal", "shift_eV": {"r²SCAN": 0.51, "HSE06": 0.53, "PBEsol": 0.52}, "agreement_between_methods": "The three methods agree on the sign. They span 0.02 eV, or 4% of their mean size.", "parts_in_r²SCAN_eV": {"initial_state": 0.51, "screening": 0.0}, "alignment_and_images_included_in_r²SCAN_eV": 0.28, "reference_sites_in_r²SCAN": [{"neighbours": "6 O at 1.93 to 2.25 Å", "Bader_charge_e": 1.99}]}, {"line": "O 1s", "atom": "O5", "which": "the O whose bonds the defect changes most, or one of several such, which is on or near a site of its own, 2.0 Å from the nearest part of the defect", "neighbours_in_r²SCAN": "1 Ga at 1.99 Å and 3 Zr at 2.14 to 2.49 Å", "Bader_charge_in_r²SCAN_e": -1.37, "against": "the line of O on the same kind of site in the perfect crystal", "shift_eV": {"r²SCAN": 0.37, "HSE06": 0.36, "PBEsol": 0.33}, "shift_from_the_mean_line_of_all_its_sites_eV": {"r²SCAN": 0.6, "HSE06": 0.61, "PBEsol": 0.55}, "agreement_between_methods": "The three methods agree on the sign. They span 0.04 eV, or 11% of their mean size.", "parts_in_r²SCAN_eV": {"initial_state": 0.5, "screening": -0.13}, "alignment_and_images_included_in_r²SCAN_eV": 0.04, "reference_sites_in_r²SCAN": [{"is_this_atom's": true, "share": 0.5, "neighbours": "4 Zr at 2.15 to 2.27 Å", "Bader_charge_e": -1.36, "shift_from_the_mean_eV": 0.22}, {"share": 0.5, "neighbours": "3 Zr at 2.05 to 2.16 Å", "Bader_charge_e": -1.3, "shift_from_the_mean_eV": -0.22}]}, {"line": "Zr 3d", "atom": "Zr7", "which": "the Zr whose bonds the defect changes most, or one of several such, which is on or near a site of its own, 2.2 Å from the nearest part of the defect", "neighbours_in_r²SCAN": "6 O at 2.04 to 2.24 Å", "Bader_charge_in_r²SCAN_e": 2.62, "against": "the line of Zr in the perfect crystal", "shift_eV": {"r²SCAN": 0.36, "HSE06": 0.39, "PBEsol": 0.35}, "agreement_between_methods": "The three methods agree on the sign. They span 0.04 eV, or 11% of their mean size.", "parts_in_r²SCAN_eV": {"initial_state": 0.37, "screening": -0.01}, "alignment_and_images_included_in_r²SCAN_eV": 0.04, "reference_sites_in_r²SCAN": [{"neighbours": "7 O at 2.05 to 2.27 Å", "Bader_charge_e": 2.67}]}], "structure_in_r²SCAN": {"shape": "One Ga lies on a 7-fold site of Zr, with 5 O at 1.92 to 2.27 Å. A 3-fold site of O is empty, 2.33 Å from the Ga. The empty site of O is of kind 2 of 2, which has 3 Zr at 2.05 to 2.16 Å in the perfect crystal.", "largest_force_eV_per_Å": 0.02, "triplet_above_the_closed_shell_at_this_structure_and_k_point_eV": 4.22, "nearest_and_most_shifted_atoms": {"columns": "atom, x, y and z (Å from the defect's middle), Bader charge (e), and initial-state shift (eV; Ga 2p, O 1s and Zr 3d) from its own site in the perfect crystal, or for one of the defect's own atoms from its reference", "rows": ["Ga1 0.334 0.350 1.058 +1.96 +0.51", "O2 -0.747 -1.148 1.567 -1.31 +0.13", "O3 -1.208 1.307 0.419 -1.31 +0.42", "O4 1.063 1.705 2.222 -1.33 +0.23", "O5 1.480 -0.665 -0.207 -1.37 +0.50", "Zr6 0.940 -1.977 -1.812 +2.63 +0.29", "Zr7 -2.200 0.821 -1.373 +2.62 +0.37", "O8 1.610 -0.804 2.545 -1.34 -0.11", "O9 -0.017 -0.989 -3.427 -1.33 +0.42", "O10 1.579 1.986 -0.402 -1.32 -0.23", "O11 -0.896 -2.843 -1.954 -1.32 +0.33", "O12 -0.821 2.116 -2.123 -1.31 +0.24", "O13 -2.742 -0.710 -2.729 -1.36 +0.25", "O14 -3.122 -0.795 -0.132 -1.37 +0.20", "O15 2.451 -0.770 -2.751 -1.37 +0.16", "Zr16 -0.002 -1.855 3.491 +2.67 +0.03", "Zr17 2.611 -2.285 1.312 +2.67 +0.38", "Zr18 -2.440 2.876 1.273 +2.67 +0.38", "O19 -3.625 1.880 -0.368 -1.33 +0.55", "O20 1.934 -3.412 -2.971 -1.35 +0.46"]}, "references": {"Ga_Zr(-1)": "One Ga lies on a 7-fold site of Zr, with 6 O at 1.93 to 2.25 Å."}, "primitive_cell_Å": ["5.1534 0.0000 -0.0098", "0.0000 5.2249 0.0000", "-0.8617 0.0000 5.2606"], "supercell_matrix": [[-1, -2, -1], [1, -2, 1], [-2, 1, 1]], "nearest_image_Å": 12.5}, "run_times": ["r²SCAN relaxation in VASP, with core levels and a triplet's single point, 2 runs (143 to 144 atoms): 945 to 1,175 s each on 16 vCPUs (AMD EPYC).", "r²SCAN relaxation of the perfect cell in VASP, with core levels (144 atoms): 244 s on 16 vCPUs (Intel Xeon).", "r²SCAN single point in VASP, and its Bader charges in critic2, 3 runs (143 to 144 atoms): 356 to 491 s each on 16 vCPUs (AMD EPYC).", "r²SCAN single points without a core hole and with each, in VASP, from a semilocal warm-up, 4 runs (143 to 144 atoms): 432 to 1,092 s each on 16 vCPUs (AMD EPYC, Intel Xeon).", "HSE06 single point without a core hole, in VASP, from a semilocal warm-up, 3 runs (143 to 144 atoms): 681 to 1,337 s each on 16 vCPUs (AMD EPYC, Intel Xeon).", "HSE06 single point with a core hole, in VASP, from a semilocal warm-up, 7 runs (143 to 144 atoms): 877 to 2,008 s each on 16 vCPUs (AMD EPYC).", "PBEsol single points without a core hole and with each, in VASP, from a semilocal warm-up, 4 runs (143 to 144 atoms): 292 to 545 s each on 16 vCPUs (AMD EPYC, Intel Xeon).", "PBEsol single point without a core hole, in VASP, from a semilocal warm-up (144 atoms): 203 s on 16 vCPUs (AMD EPYC)."]}